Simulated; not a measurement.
{"formula": "Ti2AlN", "space_group": "R3m", "property": "Bader charges", "method": {"name": "r²SCAN, with Bader's analysis of the density", "program": "our DFT code", "known_error": "In our tests on over 100 crystals, our DFT code's and VASP's mean charges of an element differed by 0.01 e in the median, and by about 0.3 e at most, in perchlorates, where our DFT code's match a calculation with all the electrons."}, "notes": ["Sites are numbered by element in the order of the structure's list, and are given only where an element's atoms differ by 0.05 e or more.", "A Bader charge is not an oxidation state: in a salt it's usually smaller, and in an alloy it also counts how the atoms share the space.", "Our own script averages the atoms' charges, and gives any maximum of the density on a bond between two like atoms of a non-metal or metalloid to those atoms.", "Electrons between the atoms, as in an electride, count as an atom's unless the density has a maximum there."], "caution": "The crystal's structure or ground state is in some doubt; see the notes after the results.", "values": {"mean_charges_e": {"Ti": 1.32, "Al": -0.76, "N": -1.88}, "charges_of_unlike_sites_e": {"Ti1": 1.37, "Ti2": 1.26}, "mean_basin_volumes_Å3": {"Ti": 10.4, "Al": 20.4, "N": 11.1}}, "structure": {"cell": {"a": 2.968, "c": 20.575}, "sites": [["Ti", "3a", 0, 0, 0], ["Ti", "3a", 0, 0, 0.2196], ["Al", "3a", 0, 0, 0.4425], ["N", "3a", 0, 0, 0.6105]], "relaxed_in": "r²SCAN", "starting_structure": "a calculated one from the Alexandria database"}, "ground_state": {"method": "r²SCAN", "program": "our DFT code", "energy_above_hull_meV_per_atom": 25, "magnetic_order": "none"}, "notes_on_the_results": {"notes": ["The remaining notes are on the crystal's structure and ground state.", "The crystal lies 25 meV per atom above another structure of this formula, one from the Materials Project in space group P6_3/mmc."]}, "run_times": {"this_property": ["Our DFT code, r²SCAN single point with Bader charges (4 atoms, 5,324 k-points): 19 s on 4 vCPUs (AMD EPYC)."]}}